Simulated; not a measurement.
{"material": "amorphous Al₀.₈Ga₀.₂O₁.₂₉N₀.₁₄ on GaN", "family": "amorphous insulators on GaN and silicon carbide", "design": {"channel": "GaN", "host": "Al", "guest": "Ga", "share": 0.2, "nitrogen": 0.1}, "what": "one cell of amorphous Al₀.₈Ga₀.₂O₁.₂₉N₀.₁₄", "formula": "Al41Ga10N7O66", "method": "Quenched from the melt with the learned potential PET-MAD, which also gave the vibrations, and relaxed with its cell in r²SCAN (our DFT code). The gap with vibrations is from one snapshot, so its difference from the gap at rest is noisy. A gap is at Γ. It passes over one filled level for every 20 anions, and up to as many empty ones that are spread over fewer than ten atoms. The optical permittivity is from r²SCAN in VASP.", "check_against_measurements": {"summary": "Barriers for holes were compared with 18 photoemission values from three groups, mostly of simple oxides on GaN. A change of insulator within one group's values was 0.63 eV off, against 1.03 eV for predicting no change, but among the metal oxides alone it was hardly better than predicting no change. Barriers for electrons failed the same check (1.6 eV off, no better than no change), and oxynitrides, the interface's own dipole and the other properties are unchecked.", "properties": {"barrier for holes": {"bar": "missed, with an error in a change of 0.63 eV, where 0.5 was allowed and predicting no change gives 1.03", "least_change_taken_as_resolved": "0.65 eV"}}, "failed": {"barrier for electrons": "an error in a change of 1.63 eV, against a bar of 0.50 and 1.60 for predicting no change"}}, "known_limit": "Against 12 measured cases on GaN and SiC, ten of this method's conduction edges were within about 0.8 eV, as often high as low. MgO's was about 3 eV too low, and that of an oxide of Al and Ti 1.5 eV too high. So a change in the barrier for electrons between insulators was no better than predicting none.", "caveats": ["By our own rule, a cell is partly crystallised if its cations' strongest Bragg peak is over half a perfect crystal's. Glassy ones have 0.15 to 0.4 of it, and some lie between.", "The hybrid's gaps of these glasses can miss those of real films by about 2 eV either way. Silica's is 9.9 eV against a measured 8.9 (Afanas'ev and Stesmans, 2000), and MgO's barriers on GaN are 2.3 eV for holes and 0.1 for electrons, against a measured 1.2 and 2.8 (Supardan and colleagues, 2019)."], "quench_ps": 13.8, "partly_crystallised": false, "gap_ev": {"r2scan": 3.432, "hse06": 4.477, "dielectric_dependent_pbe0": 6.128, "dielectric_dependent_pbe0_with_vibrations": 5.835}, "cations": {"Al": {"anions_around": 4.22, "median_bond_angstrom": 1.799}, "Ga": {"anions_around": 4.2, "median_bond_angstrom": 1.895}}, "largest_force_left_ev_angstrom": 0.061, "structure_from_learned_potential": {"lattice_angstrom": [[11.369, 0.0, 0.0], [0.0, 11.369, 0.0], [0.0, 0.0, 11.369]], "sites_fractional": [["Ga", 0.7615, 0.6679, 0.1615], ["O", 0.4779, 0.8527, 0.4228], ["N", 0.6497, 0.8331, 0.7968], ["O", 0.7101, 0.9473, 0.9905], ["O", 0.0991, 0.6538, 0.1633], ["O", 0.4931, 0.3752, 0.157], ["O", 0.2647, 0.7471, 0.9644], ["Al", 0.5223, 0.9438, 0.5433], ["O", 0.6343, 0.6423, 0.6351], ["Ga", 0.4258, 0.2994, 0.3026], ["O", 0.4267, 0.1248, 0.2405], ["N", 0.8399, 0.6487, 0.8023], ["O", 0.8665, 0.9012, 0.8195], ["O", 0.4495, 0.9319, 0.9507], ["Al", 0.7575, 0.8999, 0.6908], ["O", 0.4627, 0.6376, 0.0573], ["Al", 0.0372, 0.5037, 0.1761], ["Al", 0.3666, 0.7695, 0.5248], ["Ga", 0.162, 0.1324, 0.7584], ["Ga", 0.0156, 0.2244, 0.9991], ["O", 0.4149, 0.1985, 0.0049], ["Al", 0.5034, 0.1478, 0.6921], ["Al", 0.7821, 0.6538, 0.6504], ["Al", 0.5887, 0.9549, 0.8839], ["Al", 0.0957, 0.4379, 0.9197], ["Ga", 0.9249, 0.1086, 0.8023], ["Al", 0.8537, 0.4068, 0.5976], ["O", 0.4747, 0.8288, 0.6307], ["O", 0.4879, 0.4022, 0.4303], ["Al", 0.0235, 0.878, 0.8382], ["Al", 0.7696, 0.0812, 0.0532], ["Al", 0.9941, 0.6197, 0.8149], ["O", 0.8304, 0.7956, 0.5989], ["O", 0.8088, 0.4361, 0.9717], ["Ga", 0.0166, 0.9745, 0.1207], ["Ga", 0.7359, 0.124, 0.5571], ["Al", 0.3728, 0.8297, 0.0472], ["O", 0.8008, 0.1591, 0.4118], ["O", 0.6246, 0.3059, 0.9122], ["O", 0.4267, 0.6775, 0.8095], ["Al", 0.2658, 0.7022, 0.791], ["O", 0.2394, 0.4165, 0.5554], ["Al", 0.7495, 0.5684, 0.9045], ["N", 0.0541, 0.8854, 0.5189], ["Ga", 0.3648, 0.4995, 0.6317], ["O", 0.7982, 0.3527, 0.731], ["Al", 0.1213, 0.7186, 0.0187], ["N", 0.8511, 0.1758, 0.9413], ["O", 0.2525, 0.7729, 0.419], ["O", 0.1603, 0.1313, 0.589], ["Al", 0.7978, 0.4362, 0.1297], ["Al", 0.7677, 0.8986, 0.2459], ["O", 0.4224, 0.4293, 0.9093], ["Al", 0.1873, 0.1341, 0.4326], ["Al", 0.3522, 0.0586, 0.9741], ["O", 0.4946, 0.627, 0.2902], ["O", 0.0896, 0.1091, 0.0749], ["O", 0.0647, 0.4753, 0.3325], ["O", 0.0403, 0.856, 0.9979], ["Al", 0.0296, 0.0343, 0.5855], ["O", 0.8535, 0.558, 0.5534], ["O", 0.5941, 0.2366, 0.333], ["Al", 0.4689, 0.5768, 0.9187], ["Al", 0.999, 0.7421, 0.2444], ["O", 0.6717, 0.5254, 0.1541], ["O", 0.0427, 0.2312, 0.8276], ["O", 0.6077, 0.5321, 0.8609], ["O", 0.6747, 0.7659, 0.2566], ["Al", 0.5176, 0.5367, 0.1622], ["Al", 0.1217, 0.4774, 0.6445], ["O", 0.3973, 0.613, 0.5197], ["O", 0.032, 0.0972, 0.416], ["O", 0.5157, 0.4401, 0.6577], ["O", 0.6393, 0.1598, 0.1032], ["O", 0.0633, 0.5891, 0.9567], ["Al", 0.9139, 0.8193, 0.4725], ["O", 0.6167, 0.224, 0.605], ["O", 0.0773, 0.8776, 0.2512], ["Al", 0.9869, 0.5515, 0.4625], ["O", 0.5851, 0.0786, 0.8006], ["Al", 0.7673, 0.8101, 0.9054], ["O", 0.42, 0.8529, 0.1962], ["O", 0.8484, 0.9229, 0.3825], ["Al", 0.5445, 0.2709, 0.0439], ["O", 0.6739, 0.9755, 0.5777], ["O", 0.0331, 0.3859, 0.0632], ["O", 0.7385, 0.3738, 0.4853], ["Ga", 0.1174, 0.7657, 0.6157], ["O", 0.8899, 0.5515, 0.179], ["Al", 0.5898, 0.365, 0.5415], ["O", 0.7394, 0.6916, 0.0025], ["O", 0.259, 0.2537, 0.367], ["Al", 0.1581, 0.8841, 0.3875], ["N", 0.0552, 0.0087, 0.7549], ["O", 0.0036, 0.4034, 0.5489], ["Al", 0.343, 0.9936, 0.232], ["O", 0.0884, 0.6111, 0.5653], ["O", 0.8738, 0.0828, 0.6396], ["N", 0.092, 0.7434, 0.7834], ["O", 0.8719, 0.791, 0.1755], ["O", 0.6352, 0.9773, 0.2724], ["O", 0.2855, 0.9739, 0.0862], ["O", 0.2873, 0.1241, 0.8512], ["O", 0.8097, 0.3208, 0.2233], ["Al", 0.7773, 0.3105, 0.8782], ["Al", 0.5488, 0.7326, 0.7209], ["O", 0.2473, 0.0098, 0.3557], ["Al", 0.5814, 0.1119, 0.2424], ["Al", 0.5256, 0.7881, 0.2921], ["O", 0.4362, 0.2684, 0.7633], ["Al", 0.5377, 0.3901, 0.8077], ["O", 0.2506, 0.5471, 0.7373], ["N", 0.8651, 0.0303, 0.1784], ["Al", 0.4214, 0.5386, 0.3895], ["O", 0.956, 0.6926, 0.3861], ["O", 0.2723, 0.7767, 0.6528], ["Ga", 0.201, 0.4041, 0.3946], ["Al", 0.3428, 0.2848, 0.8898], ["Al", 0.9012, 0.0656, 0.3372], ["O", 0.0355, 0.4724, 0.7764], ["O", 0.3201, 0.462, 0.3012], ["Al", 0.7391, 0.289, 0.3515], ["O", 0.4425, 0.068, 0.5773], ["O", 0.2105, 0.3457, 0.9215]]}, "structure_after_r2scan": {"lattice_angstrom": [[11.774, 0.17, 0.026], [0.17, 11.337, -0.208], [0.026, -0.208, 11.086]], "sites_fractional": [["Ga", 0.7616, 0.6707, 0.161], ["O", 0.4631, 0.8479, 0.4173], ["N", 0.6562, 0.8373, 0.7852], ["O", 0.7009, 0.9538, 0.9859], ["O", 0.1017, 0.6562, 0.1651], ["O", 0.5136, 0.3815, 0.1503], ["O", 0.2717, 0.7452, 0.9664], ["Al", 0.5051, 0.9459, 0.5337], ["O", 0.6445, 0.6434, 0.6247], ["Ga", 0.4529, 0.3123, 0.2921], ["O", 0.429, 0.1375, 0.2512], ["N", 0.8456, 0.6479, 0.8025], ["O", 0.8838, 0.8987, 0.8627], ["O", 0.4471, 0.9368, 0.9423], ["Al", 0.7327, 0.9071, 0.6613], ["O", 0.4871, 0.6443, 0.0556], ["Al", 0.0404, 0.5081, 0.1625], ["Al", 0.3632, 0.7685, 0.5263], ["Ga", 0.1437, 0.1445, 0.7803], ["Ga", 0.9965, 0.2193, 0.0138], ["O", 0.4231, 0.2076, 0.9997], ["Al", 0.4899, 0.155, 0.6824], ["Al", 0.7873, 0.6552, 0.6475], ["Al", 0.5852, 0.9579, 0.8779], ["Al", 0.0899, 0.4122, 0.911], ["Ga", 0.8911, 0.0619, 0.8196], ["Al", 0.8654, 0.4044, 0.5916], ["O", 0.4717, 0.8323, 0.6299], ["O", 0.5036, 0.4138, 0.4239], ["Al", 0.0335, 0.8762, 0.8531], ["Al", 0.7647, 0.0796, 0.0596], ["Al", 0.9974, 0.6155, 0.8194], ["O", 0.8294, 0.7979, 0.6001], ["O", 0.8091, 0.4329, 0.9693], ["Ga", 0.007, 0.9701, 0.1289], ["Ga", 0.7166, 0.1214, 0.5599], ["Al", 0.3677, 0.8475, 0.0423], ["O", 0.8021, 0.1602, 0.4273], ["O", 0.633, 0.2983, 0.8967], ["O", 0.4369, 0.6763, 0.803], ["Al", 0.2762, 0.6978, 0.7944], ["O", 0.246, 0.4105, 0.5467], ["Al", 0.7545, 0.5666, 0.9009], ["N", 0.059, 0.8738, 0.5265], ["Ga", 0.3659, 0.4923, 0.6281], ["O", 0.8137, 0.3429, 0.7231], ["Al", 0.1294, 0.7086, 0.0159], ["N", 0.8462, 0.171, 0.9463], ["O", 0.2521, 0.7675, 0.4198], ["O", 0.1608, 0.127, 0.6024], ["Al", 0.8091, 0.4371, 0.1324], ["Al", 0.7619, 0.8983, 0.2557], ["O", 0.4426, 0.4335, 0.917], ["Al", 0.1687, 0.134, 0.4392], ["Al", 0.3569, 0.0717, 0.9677], ["O", 0.4886, 0.626, 0.2863], ["O", 0.0737, 0.0995, 0.0756], ["O", 0.0724, 0.4812, 0.3215], ["O", 0.0578, 0.8516, 0.0112], ["Al", 0.0495, 0.0218, 0.5952], ["O", 0.8639, 0.5563, 0.5509], ["O", 0.6063, 0.2392, 0.3327], ["Al", 0.4859, 0.5813, 0.9141], ["Al", 0.9929, 0.7399, 0.242], ["O", 0.6844, 0.5269, 0.1612], ["O", 0.0515, 0.2596, 0.8588], ["O", 0.6194, 0.528, 0.8533], ["O", 0.6669, 0.7687, 0.2573], ["Al", 0.536, 0.5401, 0.1565], ["Al", 0.1294, 0.474, 0.6362], ["O", 0.394, 0.6115, 0.521], ["O", 0.0215, 0.0845, 0.4394], ["O", 0.5166, 0.4463, 0.6567], ["O", 0.6354, 0.1614, 0.1009], ["O", 0.0597, 0.5774, 0.9634], ["Al", 0.9198, 0.8181, 0.4783], ["O", 0.6065, 0.232, 0.6048], ["O", 0.0647, 0.8768, 0.2611], ["Al", 0.9925, 0.5487, 0.4553], ["O", 0.5627, 0.0746, 0.788], ["Al", 0.7689, 0.8082, 0.8991], ["O", 0.4178, 0.8643, 0.1927], ["O", 0.8458, 0.9205, 0.3936], ["Al", 0.5527, 0.2737, 0.0309], ["O", 0.6511, 0.9731, 0.5466], ["O", 0.0265, 0.3784, 0.0651], ["O", 0.742, 0.3778, 0.4872], ["Ga", 0.125, 0.7543, 0.62], ["O", 0.8958, 0.5564, 0.1756], ["Al", 0.598, 0.3755, 0.5391], ["O", 0.7352, 0.6946, 0.9996], ["O", 0.2022, 0.2423, 0.3481], ["Al", 0.1587, 0.8778, 0.3872], ["N", 0.042, 0.0175, 0.766], ["O", 0.0106, 0.3997, 0.5367], ["Al", 0.3401, 0.0096, 0.2375], ["O", 0.0948, 0.6053, 0.5586], ["O", 0.8109, 0.0459, 0.6742], ["N", 0.0963, 0.7372, 0.7924], ["O", 0.8656, 0.7916, 0.1799], ["O", 0.636, 0.9836, 0.2751], ["O", 0.2912, 0.9945, 0.0844], ["O", 0.2786, 0.1397, 0.8552], ["O", 0.8166, 0.3193, 0.2235], ["Al", 0.783, 0.3057, 0.8711], ["Al", 0.5529, 0.7332, 0.7109], ["O", 0.2387, 0.0075, 0.3588], ["Al", 0.5799, 0.1144, 0.2415], ["Al", 0.518, 0.7848, 0.2835], ["O", 0.4289, 0.2791, 0.7581], ["Al", 0.5428, 0.387, 0.8021], ["O", 0.256, 0.5483, 0.7338], ["N", 0.8586, 0.0293, 0.1873], ["Al", 0.4188, 0.5382, 0.3847], ["O", 0.9568, 0.6912, 0.3864], ["O", 0.2729, 0.7811, 0.6607], ["Ga", 0.1973, 0.3952, 0.3815], ["Al", 0.3459, 0.3019, 0.8935], ["Al", 0.8976, 0.0592, 0.3514], ["O", 0.0435, 0.4715, 0.7667], ["O", 0.3307, 0.4376, 0.3025], ["Al", 0.7464, 0.2866, 0.3523], ["O", 0.4313, 0.0759, 0.564], ["O", 0.2293, 0.3837, 0.9309]]}, "run_times": ["r²SCAN and HSE06 on the channel's crystal in our DFT code (4 atoms): 11 s on 16 vCPUs (Intel Xeon).", "melt, quench and vibrations of the glass with PET-MAD, 6 runs (124 atoms): 2,200 to 2,322 s each on 4 vCPUs (AMD EPYC).", "r²SCAN relaxation of the glass in our DFT code, 6 runs (124 atoms): 117 to 654 s each on 16 vCPUs (AMD EPYC, Intel Xeon).", "levels of the glass in our DFT code, once with HSE06 and twice with dielectric-dependent PBE0, 6 runs (124 atoms): 199 to 460 s each on 16 vCPUs (AMD EPYC, Intel Xeon).", "melt and quench of the insulator on the channel with PET-MAD, 10 runs (310 atoms): 1,285 to 2,459 s each on 16 vCPUs (AMD EPYC).", "r²SCAN relaxation of the stack in our DFT code, 10 runs (400 atoms): 300 to 964 s each on 16 vCPUs (AMD EPYC, Intel Xeon)."]}